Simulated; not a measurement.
{"formula": "Ca2ZnAsP", "space_group": "Cmc2_1", "property": "vacancy", "of": {"defect": "P vacancy", "charge": 0}, "method": {"name": "r²SCAN supercell, relaxed in a fixed cell", "program": "dft", "known_error": "In 25 pure metals the vacancy's energy was 0.3 eV from the measured one on average and up to 1.1 eV off, and five vacancies other than O's in compounds with a gap were 0.2 to 1.1 eV too low; no alloy or metallic compound was checked, and of magnetic compounds only two oxides, whose O vacancies were 0.3 and 0.9 eV too high."}, "notes": ["It is in a supercell of 60 atoms that repeats every 12.2 Å.", "In the compound the chemical potential of P is at most its element's, and wherever it is lower, the vacancy costs less by as much.", "Only the neutral defect was calculated, though in a crystal with a gap a charged one may cost less.", "The remaining notes are on the crystal's structure and ground state.", "The gap in r²SCAN is typically 20 to 30% too narrow, by our tests."], "caution": "Some of these results are doubtful; see the notes after them.", "values": {"formation_energy_with_its_atom_put_in_its_element_eV": 3.44, "the_same_with_no_atom_moved_eV": 3.66, "element_as": "black P (space group Cmce; measured enthalpies usually start from red P or else from white P, which lies higher)", "change_of_net_moment_muB": null}, "structure": {"cell": {"a": 4.108, "b": 15.558, "c": 7.16}, "sites": [["Ca", "4a", 0, 0.0335, 0], ["Ca", "4a", 0, 0.2079, 0.3452], ["Zn", "4a", 0, 0.4044, 0.1561], ["As", "4a", 0, 0.4347, 0.7932], ["P", "4a", 0, 0.169, 0.7381]], "relaxed_in": "r²SCAN", "starting_structure": "a calculated one from the Open Quantum Materials Database"}, "ground_state": {"method": "r²SCAN", "program": "dft", "energy_above_hull_meV_per_atom": 0, "magnetic_order": "none"}, "notes_on_the_results": {"notes": ["The energy with no atom moved is rough, since it adds the gain by relaxing as found on the relaxation's coarser k-points.", "Relaxing moves the nearest atoms: 2 Zn by 0.12 Å inwards; 2 Ca by 0.16 Å inwards.", "It has no moment in this cell, where both spins share an odd number of electrons equally, though a lone vacancy would have at least one unpaired. The crystal's gap in r²SCAN is 1.20 eV, and the vacancy leaves 1.0 electrons in it, about 0.9 eV above the valence band (from 0.6 to 1.2 eV in this cell), and 1.0 empty states in it, about 0.9 eV above the valence band (from 0.6 to 1.2 eV in this cell).", "The final run's finer k-points raised the vacancy's energy by 0.14 eV, which is included. A learned potential (PET-OMat) gave DFT its first guess, and found no other low minimum by pushing the atoms around this vacancy."]}, "run_times": {"this_property": ["The learned potential PET-OMat, relaxations of a supercell with a vacancy (59 atoms, 1 defect position): 34 s on 16 vCPUs (AMD EPYC).", "r²SCAN relaxation in a fixed cell, 2 runs (4 k-points): 20 s (60 atoms, 4 steps) and 31 s (59 atoms, 6 steps) on 16 vCPUs (Intel Xeon).", "r²SCAN single point, 3 runs (59 atoms): from 35 s (16 k-points) to 48 s (4 k-points, spin-polarised) on 16 vCPUs (Intel Xeon), summing to 2.1 min.", "r²SCAN single point, 3 runs: from 14 s (10 atoms, 24 k-points) to 44 s (59 atoms, 4 k-points) on 4 vCPUs (Intel Xeon), summing to 83 s.", "Together these used 63 vCPU-minutes.", "Its runs, timed or not, include those on the perfect crystal, but not any shared ones behind its element's energy."]}}